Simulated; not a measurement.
{"formula": "Cr2Ti3V(PO4)6", "space_group": "P1", "property": "orbital make-up of the electronic states", "method": {"name": "r²SCAN+U (U = 1 eV on Cr, 1.4 eV on Ti and 1 eV on V), with Löwdin's projections of the states", "program": "our DFT code", "known_error": "In our tests on eleven compounds of Cr to Ni, VASP's U, which acts on other orbitals than our DFT code's, gave the d states 1 to 9 points more of the valence edge, in one made the lowest empty state another band's, and moved the d states' centre up by up to 0.4 eV and the anion's p down by up to 0.6 in the five where those were compared, while another choice of orbitals often changes a share by 10 to 60% of itself."}, "notes": ["Our DFT code projects the states on free atoms' orbitals, made orthogonal by Löwdin's method, and our own script averages over energy, so counts and shares are approximate.", "A shell's centre is the mean energy of the middle 80% of its filled states, over all its element's atoms, and its marks are the means around their 10% and 90% points. Its count includes its share of the bonds, so a formally empty shell has one too.", "What a shell has below the lowest energy that is counted, as in the 2s bands of N, O and F, is left out, so its count can be short.", "Energies are from the valence-band top, and states are counted down to −12 eV. A shell may have gaps between its marks, so its centre is a mean and needn't be a level. Weight in a distant band can pull a mark far out, and the centre too.", "The U lowers the filled states of the shell that it acts on and raises the empty ones, so these figures depend on its size.", "The shares of the highest filled and the lowest empty state are means over any states that are degenerate with them. Those within 0.3 eV can differ, since a flatter band nearby can outweigh that state.", "The rest of the states lies in shells that aren't named, such as most elements' outer s, or in no orbital, as between the atoms. Most metals' empty p shells aren't projected on, so their neighbours' counts and shares take in part of that weight.", "The remaining notes are on the crystal's structure and ground state.", "In our tests on oxides, the gap in r²SCAN with a U missed measured ones by 0.5 eV on average, and was about as often too wide as too narrow.", "r²SCAN+U can choose the wrong magnetic order, or give one to a crystal that really has none.", "With a U, an order of the d orbitals can distort a crystal far more than it really does."], "caution": "The crystal's structure or ground state is in some doubt; see the notes after the results.", "structure": {"cell": {"a": 8.438, "b": 8.452, "c": 8.61, "alpha": 118.25, "beta": 91.67, "gamma": 119.09}, "sites": [["Cr", "1a", 0, 0, 0], ["Cr", "1a", 0.4971, 0.0002, 0.4999], ["Ti", "1a", 0.1375, 0.7146, 0.8584], ["Ti", "1a", 0.3534, 0.2955, 0.6479], ["Ti", "1a", 0.6427, 0.7072, 0.3529], ["V", "1a", 0.8591, 0.2839, 0.1389], ["P", "1a", 0.0442, 0.7938, 0.2545], ["P", "1a", 0.2495, 0.5169, 0.4633], ["P", "1a", 0.4531, 0.2119, 0.963], ["P", "1a", 0.5486, 0.7935, 0.0381], ["P", "1a", 0.7423, 0.48, 0.5309], ["P", "1a", 0.95, 0.2049, 0.7476], ["O", "1a", 0.0078, 0.5759, 0.1897], ["O", "1a", 0.0476, 0.8303, 0.0948], ["O", "1a", 0.0892, 0.3352, 0.2734], ["O", "1a", 0.1112, 0.1914, 0.6764], ["O", "1a", 0.1949, 0.6385, 0.6192], ["O", "1a", 0.2404, 0.9746, 0.4173], ["O", "1a", 0.2574, 0.0418, 0.954], ["O", "1a", 0.3204, 0.4029, 0.5113], ["O", "1a", 0.3908, 0.8234, 0.0077], ["O", "1a", 0.4119, 0.6885, 0.436], ["O", "1a", 0.4264, 0.1872, 0.7737], ["O", "1a", 0.4965, 0.5695, 0.8767], ["O", "1a", 0.5048, 0.4361, 0.1228], ["O", "1a", 0.5726, 0.8168, 0.2268], ["O", "1a", 0.5801, 0.3094, 0.5598], ["O", "1a", 0.6117, 0.182, 0.991], ["O", "1a", 0.6702, 0.595, 0.4855], ["O", "1a", 0.745, 0.9641, 0.0482], ["O", "1a", 0.7538, 0.0229, 0.5844], ["O", "1a", 0.7936, 0.3574, 0.3729], ["O", "1a", 0.8854, 0.8124, 0.3268], ["O", "1a", 0.9029, 0.661, 0.7203], ["O", "1a", 0.9495, 0.1693, 0.9074], ["O", "1a", 0.9818, 0.4206, 0.8112]], "relaxed_in": "r²SCAN+U (U = 1 eV on Cr, 1.4 eV on Ti and 1 eV on V)", "starting_structure": "a calculated one from the Materials Project"}, "values": {"filled_shells": {"Cr 3d": {"electrons_per_atom": 4.3, "centre_eV": -2.02, "lower_mark_eV": -5.9, "upper_mark_eV": -0.4}, "Ti 3d": {"electrons_per_atom": 1.9, "centre_eV": -5.61, "lower_mark_eV": -9.4, "upper_mark_eV": -0.5}, "V 3d": {"electrons_per_atom": 3.0, "centre_eV": -3.13, "lower_mark_eV": -8.0, "upper_mark_eV": -0.9}, "P 3p": {"electrons_per_atom": 1.0, "centre_eV": -7.72, "lower_mark_eV": -8.9, "upper_mark_eV": -4.9}, "O 2p": {"electrons_per_atom": 5.0, "centre_eV": -5.48, "lower_mark_eV": -9.0, "upper_mark_eV": -3.1}}, "shares_within_0.3_eV_of_the_valence_band_top_percent": {"Ti 3d": 42, "Cr 3d": 39, "O 2p": 12, "P 3p": 1, "the rest": 5}, "shares_within_0.3_eV_of_the_conduction_band_bottom_percent": {"Ti 3d": 73, "O 2p": 12, "V 3d": 9, "P 3p": 2, "Cr 3d": 1, "the rest": 4}, "shares_of_the_highest_filled_state_percent": {"Ti 3d": 83, "O 2p": 11, "P 3p": 1, "Cr 3d": 1, "V 3d": 1, "the rest": 4}, "shares_of_the_lowest_empty_state_percent": {"Ti 3d": 49, "V 3d": 34, "O 2p": 10, "P 3p": 3, "the rest": 3}, "other_spins_edge_below_the_valence_band_top_eV": 0.11, "other_spins_edge_above_the_conduction_band_bottom_eV": 0.13, "top_and_bottom_have_opposite_spins": false}, "ground_state": {"method": "r²SCAN+U", "program": "our DFT code", "energy_above_hull_meV_per_atom": 35, "magnetic_order": "ferrimagnetic", "kind_of_order_is_decided_in_this_method": false}, "notes_on_the_results": {"notes": ["The remaining notes are on the crystal's structure and ground state.", "The crystal's relaxation began in space group R3 with 36 atoms in the primitive cell, and didn't keep that symmetry.", "The magnetic order is undecided, since the lowest states are too close to rank with confidence.", "The electrons with a U may settle in several states, and this is the lowest that a search found in this cell."]}, "run_times": {"this_property": ["Our DFT code, r²SCAN+U single point with density of states (36 atoms, 100 k-points, 576-point k-mesh for the density of states, spin-polarised): 14 min on 16 vCPUs (AMD EPYC)."]}}